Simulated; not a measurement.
{"formula": "MnSc2Se2S2", "space_group": "Cm", "property": "dielectric response", "method": {"name": "r²SCAN finite displacements for the vibrations and the Born charges, by forces and Berry phases, and PBEsol+U (U = 3.9 eV on Mn) perturbation theory for the electronic permittivity, at 0 K, in its magnetic order", "program": "dft", "known_error": "In our tests on magnetic insulators, nearly all with a U, PBEsol's electronic permittivity on its own structures was typically 17% above the measured one (17 crystals, whose mean errors ran from 5 to 40%), and in CrN, where it stood in as it does here, both permittivities were about 35% above those of one measured film."}, "notes": ["The indices and the reflectance, at normal incidence, hold well below the gap and above the vibrations, and the polarisability is by Clausius and Mossotti's relation. A single permittivity is a mean over directions, and the single index and the reflectance follow from the mean electronic permittivity. The principal indices are listed lowest first, and the birefringence is their spread.", "Tensors have x along a and y in the plane of a and b, and a Born tensor is that of the atom at its site's listed position, with a row for each direction of the field. An element's sites are numbered in the structure's order.", "The listed frequencies are harmonic, at Γ and transverse, with each degenerate set given once. Stability away from Γ wasn't calculated.", "The static permittivity is for a cell that keeps its shape, so it leaves out any part from a piezoelectric strain.", "The remaining notes are on the crystal's structure and ground state.", "r²SCAN can choose the wrong magnetic order, or give one to a crystal that really has none."], "caution": "Some of these results are doubtful; see the notes after them.", "values": {"static_permittivity": 20.1, "electronic_permittivity": 9.09, "ionic_permittivity": 11.0, "refractive_index": 3.02, "principal_refractive_indices": [2.863, 3.059, 3.117], "birefringence": 0.254, "reflectance_below_the_gap": 0.252, "electronic_polarisability_Å3_per_formula_unit": 26.3, "static_permittivity_tensor": [[16.0, 0, -0.9], [0, 24.4, 0], [-0.9, 0, 19.7]], "electronic_permittivity_tensor": [[8.24, 0, -0.21], [0, 9.71, 0], [-0.21, 0, 9.32]], "born_charges_e": [{"site": "Mn", "mean": 2.82, "tensor": [[3.06, 0, 0.79], [0, 2.67, 0], [0.67, 0, 2.73]]}, {"site": "Sc1", "mean": 3.69, "tensor": [[2.98, 0, -0.77], [0, 4.19, 0], [-0.77, 0, 3.9]]}, {"site": "Sc2", "mean": 3.66, "tensor": [[2.65, 0, -0.69], [0, 4.35, 0], [-0.44, 0, 3.98]]}, {"site": "Se1", "mean": -2.33, "tensor": [[-1.5, 0, -0.05], [0, -2.52, 0], [0.02, 0, -2.97]]}, {"site": "Se2", "mean": -2.65, "tensor": [[-2.75, 0, 0.4], [0, -2.97, 0], [0.25, 0, -2.23]]}, {"site": "S1", "mean": -2.76, "tensor": [[-2.81, 0, 0.28], [0, -3.07, 0], [0.33, 0, -2.39]]}, {"site": "S2", "mean": -2.43, "tensor": [[-1.63, 0, 0.03], [0, -2.65, 0], [-0.05, 0, -3.01]]}], "infrared_active_frequencies_cm-1": [84, 115, 121, 138, 139, 142, 163, 166, 186, 189, 199, 211, 227, 250, 267, 291, 297, 328], "permittivity_that_each_adds": [0.41, 0.48, 0.28, 0.41, 0.12, 0.15, 0.95, 0.16, 1.26, 0.7, 1.71, 2.22, 0.34, 0.84, 0.1, 0.32, 0.15, 0.39], "other_optical_frequencies_cm-1": [], "highest_polar_longitudinal_frequency_cm-1": 360}, "structure": {"cell": {"a": 13.877, "b": 3.757, "c": 6.545, "beta": 117.58}, "sites": [["Mn", "2a", 0, 0, 0], ["Sc", "2a", 0.262, 0, 0.3071], ["Sc", "2a", 0.7312, 0, 0.7543], ["Se", "2a", 0.1135, 0, 0.4644], ["Se", "2a", 0.369, 0, 0.053], ["S", "2a", 0.6335, 0, 0.0099], ["S", "2a", 0.867, 0, 0.5789]], "relaxed_in": "r²SCAN", "starting_structure": "a calculated one, made by putting other elements into a structure from the Materials Project or the Crystallography Open Database and relaxing it with the learned potential PET-OMat"}, "ground_state": {"method": "r²SCAN", "program": "dft", "energy_above_hull_meV_per_atom": 32, "magnetic_order": "antiferromagnetic"}, "notes_on_the_results": {"notes": ["Perturbation theory here doesn't take r²SCAN with spin, so the electronic permittivity is PBEsol+U's, on the same structure. HSE06 gave no electronic permittivity. The response to a field didn't converge with the k-points of our usual mesh, and no finer one was run. So PBEsol stood in for HSE06, with a U of 3.9 eV on Mn. In our tests PBEsol+U's value was 8 to 34% above HSE06's in seven magnets, and 81% in one with a narrow gap, so it doesn't compare well with another crystal's in HSE06.", "Of the 11.0 that the ions add to the mean permittivity, 2.22 comes from the vibration at 211 cm⁻¹ (kinetic energy 62% Sc and 32% Se), 1.71 from that at 199 cm⁻¹ (74% Sc and 24% Se) and 1.26 from that at 186 cm⁻¹ (85% S). The lowest vibration that adds 0.1 or more is at 84 cm⁻¹ (77% Mn, 10% Se and 10% Sc), and adds 0.41. The polar vibrations' mean frequency, weighted by what each adds and taken over inverse squares, is 172 cm⁻¹.", "The lowest optical vibration's kinetic energy is 77% Mn, 10% Se and 10% Sc, and the highest one's 50% S and 46% Sc.", "With so narrow a gap the electronic permittivity can be far off.", "For comparison, the crystal was relaxed again and calculated wholly in PBEsol, with a U of 3.9 eV on Mn. Its volume there is 2.2% smaller. Its gap on the k-mesh is then 0.86 eV. That gives a mean electronic permittivity of 9.28 and a static one of 20.1, with the lowest vibration at 92 cm⁻¹. That relaxation, and any run in PBEsol with phonons or Berry phases, count in this record's times, but not in its values.", "A separate calculation in HSE06, on the structure that is given, and free to go on to a finer k-mesh, gave a mean electronic permittivity of 7.18.", "The remaining notes are on the crystal's structure and ground state.", "Without a U, the gap in r²SCAN of a compound with moments on an open d shell can be several times too narrow."]}, "run_times": {"this_property": ["r²SCAN finite-difference Γ-point phonons with their ground state (14 atoms, 80 k-points, spin-polarised): 15 min on 16 vCPUs (Intel Xeon).", "r²SCAN single point with Berry-phase polarisation, 29 runs (14 atoms, 180 k-points, spin-polarised): 35 s to 1.8 min each on 16 vCPUs (Intel Xeon), summing to 31 min.", "HSE06 single point (14 atoms, 24 k-points, spin-polarised): 2.1 min on 16 vCPUs (Intel Xeon).", "HSE06 DFPT permittivity and Born charges with their ground state (14 atoms, 24 k-points, spin-polarised): 36 min on 32 vCPUs (Intel Xeon).", "PBEsol+U single point (14 atoms, 30 k-points, spin-polarised): 12 s on 4 vCPUs (AMD EPYC).", "PBEsol+U single point, 3 runs (14 atoms, spin-polarised): from 13 s to 28 s (both of those: 120 k-points) on 16 vCPUs, summing to 57 s.", "PBEsol+U single point with band energies, 4 runs (14 atoms, 120 k-points, spin-polarised): from 18 s (bands at 32 k-points) to 57 s (bands at 128 k-points) on 16 vCPUs, summing to 2.1 min.", "PBEsol+U DFPT permittivity and Born charges with their ground state (14 atoms, 80 k-points, 216-point k-mesh for the density and further k-points of its own for the field's response, spin-polarised): 5.0 min on 16 vCPUs (Intel Xeon).", "PBEsol+U relaxation, 2 runs (14 atoms, spin-polarised): 10 s (72 k-points, 2 steps) and 14 s (30 k-points, 6 steps) on 16 vCPUs (AMD EPYC).", "PBEsol+U DFPT Γ-point phonons, permittivity and Born charges with their ground state (14 atoms, 84 k-points, 180-point k-mesh for the density and further k-points of its own for the field's response, spin-polarised): 8.6 min on 16 vCPUs (Intel Xeon).", "Together these used 36 vCPU-hours."]}}